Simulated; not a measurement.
{"formula": "LaTi4S8", "space_group": "R-3m", "property": "phonon-limited electrical resistivity", "method": {"name": "An attempt at harmonic phonons and their coupling to each spin's electrons by linear response in PBEsol, without spin–orbit coupling", "program": "dft", "known_error": "It leaves out magnons and disorder of the spins, and in our tests it gave 0.24 to 0.79 times the measured resistivities of seven magnets that are ordered at 300 K, and Fe's current a polarisation of 21%, against 77% measured in a film (arXiv:2412.20531)."}, "notes": ["It's in PBEsol since we don't run r²SCAN's linear response on magnets."], "caution": "The crystal's structure or ground state is in some doubt; see the notes after the results.", "values": {"resistivity_300K_microohm_cm": null}, "structure": {"cell": {"a": 6.908, "c": 20.499}, "sites": [["La", "3a", 0, 0, 0], ["Ti", "3b", 0, 0, 0.5], ["Ti", "9d", 0.5, 0, 0.5], ["S", "6c", 0, 0, 0.2346], ["S", "18h", 0.1635, 0.8365, 0.5702]], "relaxed_in": "r²SCAN", "starting_structure": "a calculated one from the Alexandria database"}, "ground_state": {"method": "r²SCAN", "program": "dft", "energy_above_hull_meV_per_atom": 13, "magnetic_order": "ferromagnetic", "kind_of_order_is_decided_in_this_method": false}, "notes_on_the_results": {"notes": ["No value is given. PBEsol loses its moments, so the response would be of another state than the ground state's. Either state may be the real one.", "The remaining notes are on the crystal's structure and ground state.", "The magnetic order is undecided, since the lowest states are too close to rank with confidence. DFT often gives a metal weak moments that the real one lacks, so this one's may not be real."]}, "run_times": {"this_property": ["PBEsol single point, 2 runs (13 atoms): 16 s (50 k-points, spin-polarised) and 32 s (432 k-points) on 4 vCPUs (Intel Xeon).", "PBEsol single point (13 atoms, 432 k-points, spin-polarised): 8 s on 16 vCPUs (Intel Xeon).", "PBEsol relaxation (13 atoms, 196 k-points, 6 steps): 5 s on 16 vCPUs (AMD EPYC).", "Together these used 6.7 vCPU-minutes."]}}